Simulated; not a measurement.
{"material": "Sr on GaN(000-1)", "family": "contacts to nitride semiconductors", "design": {"semiconductor": "GaN", "face": "(000-1)", "contact": "Sr"}, "name": "Sr on GaN(000-1)", "semiconductor": "GaN", "semiconductor_face": "(000-1)", "contact": "Sr", "contact_structure": "fcc", "contact_space_group": "Fm-3m", "spin": "none, so any magnetic order is left out", "terminating_element": null, "segregated_element": null, "method": "Periodic cells of alternating semiconductor and contact, each with two interfaces and its own orientation of the contact, which takes the strain. The learned potential PET-MAD chose each cell's endings and arrangement. Our DFT code then relaxed all but the semiconductor's middle in r²SCAN (PAW, 480 eV). A barrier joins r²SCAN's Fermi level to the bulk's HSE06 band edges through the electrostatic potential in that middle, with spin–orbit coupling in the valence edge. It is the named face's, and the interface energy is the mean of that face's and the opposite one's. The interface energy is against the bulk semiconductor and the strained contact, whose strain energy is the learned potential's, at the chemical potentials given, which are in the middle of any range that is left free, and against the pure element for any added atoms. That with no reservoir has each cell at the potentials that favour it least, of those that the two crystals allow. A relaxation has settled once its forces are under 0.12 eV/Å and the next step promises under 0.03 eV, or once they are under 0.35 eV/Å and two steps have gained under 0.03 eV.", "check_against_measurements": {"summary": "This method failed its comparison with measurements on such contacts. Against published electron barriers of 13 contacts on GaN and AlN, it was 1.16 eV off (root mean square), though studies of n-type and p-type layers differ by more than that among themselves. Within one study, the difference between two contacts was 1.00 eV off, which is worse than the 0.42 eV of predicting none. AlGaN₂, BN, most compounds and interface energies are unchecked. That comparison came before the search was made to favour stoichiometric faces, and a rerun of most of its cases was still worse than predicting none. The calculated gaps of GaN and AlN are 3.15 and 5.61 eV, against a measured 3.43 (Liu et al., MRS Proceedings) and 6.02 (Physical Review B 82, 075208, 2010). So these values are this method's, and aren't known to be a real contact's.", "properties": {}}, "notes": ["on this polar face the barrier is rough, as the potential's slope in the semiconductor's middle is followed in a straight line to the face", "every interface is clean and at 0 K; the search lets the outer 3 to 4 Å of each crystal mix, which for a reactive metal can take up most or all of the contact, as that may be only 11 Å thick", "the search is short and can miss the lowest arrangement, and the barriers have no image lowering or band bending", "the k-mesh is shifted to leave out the zone's centre, so states at a band's very edge aren't sampled; a negative barrier means that the Fermi level lies in the band, and its size is rough", "VASP supplied the band edges' small steps from the k-mesh to the true extrema, and the spin–orbit shift", "in choosing the cells, any more or less N than a stoichiometric face has was priced at whichever end of the semiconductor's range of chemical potentials favours it least", "the search could add or remove outer atoms, so the element that meets the contact needn't be the one that usually ends this face"], "caution": "Some of these results are doubtful; see the notes after them.", "electron_barrier_eV": 1.46, "hole_barrier_eV": 1.7, "hse06_band_gap_eV": 3.15, "interface_energy_J_per_m2": 0.39, "interface_energy_with_no_reservoir_J_per_m2": 0.56, "values_are": "means over the cells", "cells_without_a_result": 0, "barrier_standard_error_eV": 0.27, "barrier_standard_error_is": "from the 0.27 eV by which such a contact's cells usually scatter", "chemical_potentials_against_the_elements_eV": {"Ga": -0.65, "N": -0.65, "Sr": 0.0}, "cells": [{"contact_face": "(111)", "contact_strains_percent": [-2.2, -2.2], "area_angstrom2": 61.6, "formula": "Ga57N59Sr20", "electron_barrier_eV": 1.46, "hole_barrier_eV": 1.7, "interface_energy_J_per_m2": 0.39, "rough_electron_barrier_at_the_opposite_face_eV": 0.14, "depth_of_the_deepest_atom_whose_bonding_differs_from_the_bulks_angstrom": 5.2, "k_mesh": [4, 4, 1], "largest_force_eV_per_angstrom": 0.18, "relaxation_settled": true, "thickest_mixed_layer_angstrom": 2.3, "contact_atoms": 20, "contact_atoms_over_3.6_angstrom_from_the_semiconductors": 8, "structure_from_the_learned_potential": {"lattice_angstrom": [[6.377, 5.523, 0.0], [-7.971, 2.761, 0.0], [1.659, -1.087, 37.425]], "species": ["N", "Ga", "N", "Sr", "N", "Sr", "Sr", "Sr", "Ga", "Ga", "Ga", "N", "N", "N", "N", "N", "N", "N", "Ga", "Ga", "Ga", "Ga", "Ga", "Ga", "Ga", "Ga", "Ga", "Ga", "Ga", "N", "N", "N", "N", "N", "N", "N", "Ga", "Ga", "Ga", "Ga", "Ga", "Ga", "Ga", "N", "N", "N", "N", "N", "N", "N", "Ga", "Ga", "Ga", "Ga", "Ga", "Ga", "Ga", "N", "N", "N", "N", "N", "N", "N", "Ga", "Ga", "Ga", "Ga", "Ga", "Ga", "Ga", "N", "N", "N", "N", "N", "N", "N", "Ga", "Ga", "Ga", "Ga", "Ga", "Ga", "Ga", "N", "N", "N", "N", "N", "N", "N", "Ga", "Ga", "Ga", "Ga", "Ga", "Ga", "Ga", "N", "N", "N", "N", "N", "N", "N", "Ga", "Ga", "Ga", "Ga", "Ga", "Ga", "Ga", "N", "N", "N", "N", "N", "N", "N", "Sr", "Sr", "Sr", "Sr", "Sr", "Sr", "Sr", "Sr", "Sr", "Sr", "Sr", "Sr", "Sr", "Sr", "Sr", "Sr"], "cartesian_positions_angstrom": [[-3.429, 2.282, -12.714], [0.114, 4.54, -11.061], [-0.93, 6.344, -10.713], [-0.026, 0.643, -10.859], [-5.741, 3.825, -10.183], [1.511, 7.15, -10.627], [-2.672, 3.731, -10.637], [2.819, 3.356, -10.398], [-1.418, 6.474, -8.754], [0.116, 3.74, -8.34], [-6.196, 3.735, -8.294], [0.06, 0.018, -7.798], [-3.165, 5.543, -8.932], [-1.529, 2.897, -7.502], [1.734, 2.807, -7.545], [-4.656, 2.8, -7.46], [3.324, 5.472, -7.377], [-0.005, 5.58, -7.578], [-1.705, 1.053, -8.377], [-3.098, 4.041, -7.606], [3.599, 3.542, -7.545], [1.688, 6.413, -7.511], [-4.791, 2.813, -5.443], [-3.214, 5.502, -5.471], [-1.551, 2.743, -5.525], [-0.09, 5.505, -5.542], [0.017, -0.024, -5.718], [1.57, 2.769, -5.549], [3.257, 5.518, -5.386], [-6.412, 3.685, -4.926], [3.149, 3.679, -4.826], [-3.161, 3.64, -4.836], [-1.617, 6.467, -4.907], [-1.522, 0.913, -4.905], [0.002, 3.695, -4.892], [1.573, 6.435, -4.965], [-6.377, 3.682, -2.917], [3.188, 3.682, -2.917], [-3.188, 3.682, -2.917], [-1.594, 6.443, -2.917], [-1.594, 0.92, -2.917], [0.0, 3.682, -2.917], [1.594, 6.443, -2.917], [-4.783, 2.761, -2.277], [-3.188, 5.522, -2.277], [-1.594, 2.761, -2.277], [0.0, 5.522, -2.277], [0.0, 0.0, -2.277], [1.594, 2.761, -2.277], [3.188, 5.522, -2.277], [-4.783, 2.761, -0.32], [-3.188, 5.522, -0.32], [-1.594, 2.761, -0.32], [0.0, 5.522, -0.32], [0.0, 0.0, -0.32], [1.594, 2.761, -0.32], [3.188, 5.522, -0.32], [-6.377, 3.682, 0.32], [3.188, 3.682, 0.32], [-3.188, 3.682, 0.32], [-1.594, 6.443, 0.32], [-1.594, 0.92, 0.32], [0.0, 3.682, 0.32], [1.594, 6.443, 0.32], [-6.377, 3.682, 2.277], [3.188, 3.682, 2.277], [-3.188, 3.682, 2.277], [-1.594, 6.443, 2.277], [-1.594, 0.92, 2.277], [0.0, 3.682, 2.277], [1.594, 6.443, 2.277], [-4.783, 2.761, 2.917], [-3.188, 5.522, 2.917], [-1.594, 2.761, 2.917], [0.0, 5.522, 2.917], [0.0, 0.0, 2.917], [1.594, 2.761, 2.917], [3.188, 5.522, 2.917], [-4.783, 2.767, 4.871], [-3.189, 5.523, 4.871], [-1.597, 2.761, 4.866], [0.001, 5.525, 4.866], [-0.0, 0.007, 4.866], [1.598, 2.764, 4.871], [3.194, 5.524, 4.866], [-6.382, 3.684, 5.514], [3.191, 3.688, 5.514], [-3.186, 3.68, 5.514], [-1.594, 6.45, 5.498], [-1.594, 0.923, 5.521], [-0.004, 3.682, 5.498], [1.598, 6.443, 5.498], [-1.607, 6.456, 7.44], [-0.001, 3.669, 7.44], [1.609, 6.453, 7.44], [-1.593, 0.924, 7.477], [-3.182, 3.673, 7.471], [3.196, 3.697, 7.471], [-6.39, 3.686, 7.471], [0.0, 5.526, 8.046], [-3.179, 5.52, 8.079], [-4.793, 2.759, 8.079], [1.594, 2.776, 8.078], [6.361, 5.516, 8.132], [3.188, 5.545, 8.132], [-1.578, 2.756, 8.133], [0.002, 5.528, 9.942], [-3.174, 5.47, 10.022], [1.641, 2.807, 10.022], [-4.837, 2.785, 10.022], [-1.594, 8.249, 10.091], [-1.556, 2.785, 10.092], [3.158, 5.552, 10.091], [3.216, 3.693, 10.671], [-6.392, 3.707, 10.673], [-3.196, 3.662, 10.674], [0.035, 3.708, 10.8], [1.561, 6.466, 10.801], [-1.589, 6.408, 10.8], [-1.591, 0.925, 10.955], [4.519, 4.23, 12.583], [0.466, 1.806, 12.586], [-3.383, 2.273, 12.589], [0.004, 5.532, 12.687], [-2.37, 5.024, 16.462], [1.645, 3.72, 16.45], [-5.602, 2.324, 16.486], [-1.575, 0.914, 16.499], [-4.813, 4.63, 20.016], [-0.813, 3.231, 19.925], [-1.578, 7.311, 20.023], [2.366, 5.982, 20.004], [0.378, 1.459, 23.542], [-3.272, 2.706, 23.609], [4.122, 4.48, 23.718], [0.123, 5.244, 24.222]]}, "structure_relaxed_in_r2scan": {"lattice_angstrom": [[6.377, 5.523, 0.0], [-7.971, 2.761, 0.0], [1.627, -1.034, 37.435]], "species": ["N", "Ga", "N", "Sr", "N", "Sr", "Sr", "Sr", "Ga", "Ga", "Ga", "N", "N", "N", "N", "N", "N", "N", "Ga", "Ga", "Ga", "Ga", "Ga", "Ga", "Ga", "Ga", "Ga", "Ga", "Ga", "N", "N", "N", "N", "N", "N", "N", "Ga", "Ga", "Ga", "Ga", "Ga", "Ga", "Ga", "N", "N", "N", "N", "N", "N", "N", "Ga", "Ga", "Ga", "Ga", "Ga", "Ga", "Ga", "N", "N", "N", "N", "N", "N", "N", "Ga", "Ga", "Ga", "Ga", "Ga", "Ga", "Ga", "N", "N", "N", "N", "N", "N", "N", "Ga", "Ga", "Ga", "Ga", "Ga", "Ga", "Ga", "N", "N", "N", "N", "N", "N", "N", "Ga", "Ga", "Ga", "Ga", "Ga", "Ga", "Ga", "N", "N", "N", "N", "N", "N", "N", "Ga", "Ga", "Ga", "Ga", "Ga", "Ga", "Ga", "N", "N", "N", "N", "N", "N", "N", "Sr", "Sr", "Sr", "Sr", "Sr", "Sr", "Sr", "Sr", "Sr", "Sr", "Sr", "Sr", "Sr", "Sr", "Sr", "Sr"], "cartesian_positions_angstrom": [[-3.398, 2.327, -12.769], [0.165, 4.584, -11.066], [-0.953, 6.376, -10.736], [-0.039, 0.663, -10.9], [-5.776, 3.85, -10.186], [1.504, 7.222, -10.728], [-2.63, 3.798, -10.691], [2.851, 3.35, -10.468], [-1.42, 6.483, -8.774], [0.128, 3.744, -8.372], [-6.208, 3.748, -8.317], [0.059, 0.024, -7.79], [-3.169, 5.536, -8.92], [-1.524, 2.921, -7.49], [1.733, 2.816, -7.526], [-4.661, 2.793, -7.467], [3.324, 5.479, -7.381], [-0.006, 5.584, -7.584], [-1.697, 1.072, -8.386], [-3.109, 4.02, -7.651], [3.579, 3.55, -7.578], [1.697, 6.404, -7.637], [-4.795, 2.791, -5.466], [-3.215, 5.501, -5.489], [-1.547, 2.754, -5.529], [-0.074, 5.513, -5.569], [0.004, -0.018, -5.726], [1.57, 2.769, -5.552], [3.241, 5.526, -5.406], [-6.409, 3.681, -4.924], [3.149, 3.684, -4.818], [-3.171, 3.636, -4.832], [-1.615, 6.466, -4.909], [-1.536, 0.922, -4.895], [0.007, 3.704, -4.884], [1.571, 6.437, -4.927], [-6.377, 3.682, -2.917], [3.188, 3.682, -2.917], [-3.188, 3.682, -2.917], [-1.594, 6.443, -2.917], [-1.594, 0.92, -2.917], [0.0, 3.682, -2.917], [1.594, 6.443, -2.917], [-4.783, 2.761, -2.277], [-3.188, 5.522, -2.277], [-1.594, 2.761, -2.277], [0.0, 5.522, -2.277], [0.0, 0.0, -2.277], [1.594, 2.761, -2.277], [3.188, 5.522, -2.277], [-4.783, 2.761, -0.32], [-3.188, 5.522, -0.32], [-1.594, 2.761, -0.32], [0.0, 5.522, -0.32], [0.0, 0.0, -0.32], [1.594, 2.761, -0.32], [3.188, 5.522, -0.32], [-6.377, 3.682, 0.32], [3.188, 3.682, 0.32], [-3.188, 3.682, 0.32], [-1.594, 6.443, 0.32], [-1.594, 0.92, 0.32], [0.0, 3.682, 0.32], [1.594, 6.443, 0.32], [-6.377, 3.682, 2.277], [3.188, 3.682, 2.277], [-3.188, 3.682, 2.277], [-1.594, 6.443, 2.277], [-1.594, 0.92, 2.277], [0.0, 3.682, 2.277], [1.594, 6.443, 2.277], [-4.783, 2.761, 2.917], [-3.188, 5.522, 2.917], [-1.594, 2.761, 2.917], [0.0, 5.522, 2.917], [0.0, 0.0, 2.917], [1.594, 2.761, 2.917], [3.188, 5.522, 2.917], [-4.785, 2.764, 4.88], [-3.19, 5.52, 4.88], [-1.598, 2.758, 4.873], [-0.0, 5.523, 4.873], [-0.002, 0.005, 4.873], [1.597, 2.762, 4.88], [3.192, 5.521, 4.873], [-6.383, 3.682, 5.512], [3.191, 3.686, 5.512], [-3.186, 3.677, 5.512], [-1.594, 6.448, 5.497], [-1.595, 0.921, 5.516], [-0.005, 3.68, 5.497], [1.597, 6.44, 5.497], [-1.606, 6.451, 7.448], [-0.003, 3.669, 7.448], [1.606, 6.449, 7.448], [-1.596, 0.922, 7.479], [-3.185, 3.67, 7.478], [3.196, 3.692, 7.479], [-6.392, 3.685, 7.478], [-0.001, 5.523, 8.05], [-3.179, 5.517, 8.074], [-4.795, 2.756, 8.073], [1.592, 2.774, 8.073], [6.36, 5.514, 8.12], [3.187, 5.54, 8.121], [-1.58, 2.754, 8.121], [-0.004, 5.522, 9.959], [-3.179, 5.466, 10.03], [1.632, 2.801, 10.03], [-4.842, 2.778, 10.03], [-1.6, 8.247, 10.096], [-1.565, 2.779, 10.098], [3.152, 5.542, 10.098], [3.212, 3.684, 10.668], [-6.396, 3.705, 10.668], [-3.205, 3.656, 10.67], [0.029, 3.706, 10.792], [1.554, 6.46, 10.793], [-1.595, 6.405, 10.79], [-1.6, 0.921, 10.929], [4.512, 4.226, 12.598], [0.458, 1.798, 12.599], [-3.39, 2.269, 12.605], [-0.008, 5.528, 12.711], [-2.333, 4.984, 16.481], [1.712, 3.719, 16.419], [-5.52, 2.266, 16.543], [-1.537, 0.869, 16.528], [-4.83, 4.606, 19.916], [-0.86, 3.185, 19.835], [-1.558, 7.257, 20.039], [2.372, 5.975, 19.944], [0.39, 1.56, 23.502], [-3.2, 2.798, 23.462], [4.14, 4.573, 23.684], [0.186, 5.305, 24.19]]}}], "notes_on_the_results": {"notes": ["in its cell the two crystals have mixed, so the interface isn't abrupt: the barrier there is that of the mixed layer found, and not of the contact's own crystal and face, and the interface energy includes the heat of that reaction, as far as this thin cell and short search let it go", "the search could add or remove atoms at the chemical potentials given, as if from a reservoir, and the interface energy includes what that gained; had the two crystals been their only source, with pure elements left over, the same cells would give 0.56 J/m², or less if those elements reacted in turn"]}, "run_times": ["structure search with the learned potential PET-MAD (136 atoms): 712 s on 16 vCPUs (AMD EPYC).", "r²SCAN relaxation in our DFT code (136 atoms): 265 s on 16 vCPUs (AMD EPYC).", "r²SCAN single point in our DFT code (136 atoms): 428 s on 16 vCPUs (AMD EPYC)."]}